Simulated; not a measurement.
{"formula": "RbInIBr", "space_group": "P4/mmm", "property": "Bader charges", "method": {"name": "r²SCAN+rVV10, with Bader's analysis of the density", "program": "our DFT code", "known_error": "In our tests on over 100 crystals, our DFT code's and VASP's mean charges of an element differed by 0.01 e in the median, and by about 0.3 e at most, in perchlorates, where our DFT code's match a calculation with all the electrons."}, "notes": ["A Bader charge is not an oxidation state: in a salt it's usually smaller, and in an alloy it also counts how the atoms share the space.", "Our own script averages the atoms' charges, and gives any maximum of the density on a bond between two like atoms of a non-metal or metalloid to those atoms.", "The values leave out spin–orbit coupling.", "The remaining notes are on the crystal's structure and ground state.", "The gap of a halide in r²SCAN+rVV10 is typically 25 to 35% too narrow, by our tests."], "values": {"mean_charges_e": {"Rb": 0.81, "In": 0.69, "I": -0.73, "Br": -0.77}, "mean_basin_volumes_Å3": {"Rb": 28.4, "In": 35.5, "I": 55.4, "Br": 46.6}}, "structure": {"cell": {"a": 4.935, "c": 6.836}, "sites": [["Rb", "1a", 0, 0, 0], ["In", "1d", 0.5, 0.5, 0.5], ["I", "1c", 0.5, 0.5, 0], ["Br", "1b", 0, 0, 0.5]], "relaxed_in": "r²SCAN+rVV10", "starting_structure": "a calculated one from the Alexandria database"}, "ground_state": {"method": "r²SCAN+rVV10", "program": "our DFT code", "energy_above_hull_meV_per_atom": 87, "magnetic_order": "none"}, "run_times": {"this_property": ["Our DFT code, r²SCAN+rVV10 single point with Bader charges (4 atoms, 216 k-points): 21 s on 4 vCPUs (Intel Xeon)."]}}